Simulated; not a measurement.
{"title": "the first reaction of F• near the Si–Ge back bond of (*Ge)₂SiF₂, on Si₀.₅Ge₀.₅(100)-(2×1), with one F on each dimer atom (after 1 F₂), at site 4", "sort": "an etchant's first reaction at a bond", "process": "chemical etching, by neutral molecules or atoms in a vacuum, with no ions, light or solvent", "equation": "the surface + F(g) → F (on the site's own Si53), with the surface's Ge45–Si53 (the named bond) parted", "notation": "A star marks an atom that is bound to the rest of the solid, a dot a dangling bond, and (g) one molecule or atom in the gas.", "surface": "Si₀.₅Ge₀.₅(100)-(2×1), with one F on each dimer atom. It was made from the H-ended face, with F in place of each H. The surface had already been through (*Ge)₂(*GeF)SiF + F₂(g) → (*Ge)₂SiF₂ + *GeF₂. Each earlier step gave the lowest such product that a search found, whatever its barrier.", "molecules": ["F, fluorine atom"], "method": {"slab": "The slab was cut from the bulk crystal, with 7 atomic layers and an H-capped back. The lowest 2 layers and their H are held. For this record DFT relaxed all but the 32 held atoms of the slab's 82 (Ge₂₈Si₂₈H₁₆F₁₀), in a periodic cell of 11.07 by 11.07 Å at 90° (1.22 nm²) that is 25 Å high.", "dft": "Plane-wave PAW DFT, with a cutoff of 570 eV (around which the plane waves fade out), a 2×2 mesh of k-points shifted from Γ by 0.5 and 0.5 of a step, Gaussian smearing of 0.01 eV and a dipole correction. Each gas is one molecule in a box, at the same cutoff. Structures were converged on r²SCAN+rVV10's own forces, to 0.03 eV/Å unless a doubt says otherwise, by our optimiser, in which a learned potential only chooses the next point. Each energy is then a single point with a search for lower electronic states, magnetic ones included. The values in HSE06-D3(BJ), rev-vdW-DF2 and RPBE are such single points on r²SCAN+rVV10's structures, and not those methods' own minima or saddles. RPBE has no dispersion term, so can put a state that dispersion binds, as it does a large adsorbed molecule, far too high.", "search": "Paths were searched with the potential PET-MAD (PET-MAD-S 1.6, learned from r²SCAN without spin), with D3(BJ) added. From 3 choices of reacting atoms it relaxed 96 poses with the bonds half made, tried to climb from 5 of them to saddles, and drove the bonds from 10 other starts, and found 11 paths, repeats included. The choices were of these sorts: at the reacting atom; at its neighbour. One of the lowest paths was then tried in DFT. A lower path, or another reaction altogether, may exist. Any barrier between the gas and the path's start wasn't searched for in DFT. Beside those counts, a second search from 25 new starts, with another learned potential, offered DFT one further path. Paths that begin after some other reaction were refused.", "zero_point_terms": "They are harmonic, from the vibrations of 6 atoms at and around the reacting bonds, with all the others held.", "warnings": "The optimiser's points go through the program's interface for dynamics, which can warn of a trajectory's energy whenever the search jumps to an unrelated structure. A real change of electronic state at a given structure shows against its single point, and is then listed as a doubt."}, "known_errors": ["For five abstractions of H from silanes and germane by H or Br atoms in the gas, whose measured activation energies are 0.03 to 0.22 eV, r²SCAN+rVV10 and HSE06-D3(BJ) gave no barrier, and CCSD(T) on r²SCAN+rVV10's paths was 67% too low, so all missed our mark. The highest step of one atom's removal didn't predict the measured activation energies of eight whole etches of Si and SiO₂, and missed our mark. Three of those, all by halogens or their atoms, had a stage for which no path to a stable product was found, and the other five were off by 0.8 eV on average (about 80%).", "In a random 44 steps with a whole barrier, a harder search from another seed moved that by a mean 0.04 eV (3%), and lowered no highest saddle by over 0.05 eV, but in two it found only a barrier 0.3 or 0.5 eV (5 or 48%) higher. Of eight with a partial or stray path, it lowered one by 1.05 eV (75% of those barriers' mean). Of 11 with no barrier, it gave a saddle in one. ", "Energies are electronic ones, extrapolated to no smearing, with no zero-point, thermal or entropy terms and no spin–orbit coupling. They hold for this slab and coverage, and the slab's size wasn't varied for this case.", "A surface that earlier steps prepared may not be in its lowest form. ", "Only this bond was searched, so the etchant may react more easily at another. "], "doubts": ["Semilocal DFT spreads an unpaired electron too widely, which usually lowers a radical's barriers, and can remove them.", "The alloy is one random arrangement, with each layer half Ge and every dimer Si–Ge, whereas Ge gathers at a real face.", "Some of these results are doubtful; see the notes after them."], "reacting_bonds": {"mechanism_searched": "A search for the cleavage of just this bond found no path from the whole etchant and surface. So this one asked only for the radical's binding to either of its atoms, and the equation tells what followed. A further try then did find a path for that cleavage, which has a record of its own.", "how_the_search_began": "at the reacting atom", "bonds_to_form": ["Si53–F83"]}, "outcome": "No barrier was found along this path. DFT followed it downhill to the reacted state. It starts 0.21 eV below the reactants apart, with the gas's nearest atom 3.0 Å from one of the surface's.", "values": [{"quantity": "barrier from the path's start to its end", "definition": "No saddle was found, in r²SCAN+rVV10. The other methods didn't test that.", "eV": {"r²SCAN+rVV10": 0.0}}, {"quantity": "reaction energy", "definition": "The energy of the path's end less that of the reactants apart. It's negative where the step releases energy. The product is the minimum in which this path ends, and may not be the lowest.", "eV": {"r²SCAN+rVV10": -4.18, "HSE06-D3(BJ)": -3.9, "rev-vdW-DF2": -4.45, "RPBE": -4.02}, "agreement": "The slab's 3 methods with dispersion agree on the sign, and span 0.55 eV, or 13% of r²SCAN+rVV10's value. RPBE, without dispersion, has the same sign as r²SCAN+rVV10.", "zero_point_term_to_add_eV": {"r²SCAN+rVV10": 0.07}}], "states": {"about": "All of these are r²SCAN+rVV10's, unless a key names another method. An atom's number is its place in the cell, and a bonded neighbour is any atom within about 1.3 times the sum of the covalent radii, which at a saddle can be a mere contact. Energies count from the surface before the step, with any arriving gas far away. Bader's charges are left out where their basins were doubtful, and on a slab with covalent bonds between like atoms, where their signs can mislead. Löwdin's are on another scale, and are too positive by the electrons that their orbitals miss, as their mean shows. Atoms' moments are Hirshfeld's. A slab's gap and edges are those of the whole thin slab at its k-points, surface states and underside included, so they aren't the material's own. Those points omit Γ, so they can overstate even the slab's gap, and serve only to compare states. The dipole is the whole cell's, and is positive where its positive end is on top.", "in_order": [{"state": "the surface before the step", "is": "a minimum", "bonded_neighbours_Å": {"Si53": "F81 1.58, F77 1.59, Ge46 2.37, Ge45 2.37"}, "loewdin_charges_e": {"Si53": 1.31, "mean of all atoms": 0.04}, "gap_eV": {"r²SCAN+rVV10": 1.4, "HSE06-D3(BJ)": 1.83}, "band_edges_from_the_vacuum_eV": {"r²SCAN+rVV10": {"highest_filled": -7.02, "lowest_empty": -5.62}, "HSE06-D3(BJ)": {"highest_filled": -7.37, "lowest_empty": -5.55}}, "dipole_e_Å": -1.41}, {"state": "the arriving gas", "is": "an atom of F", "bonded_neighbours_Å": {"F83": "none"}, "loewdin_charges_e": {"F83": 0.0, "mean of all atoms": 0.0}, "moments_muB": {"molecule": 1.0, "F83": 1.0}}, {"state": "the path's start", "is": "no minimum, but the point from which DFT's free relaxation began, as the potential's search placed it", "energy_eV": -0.21, "lengths_Å": {"Si53–F83": 3.74}}, {"state": "the path's end", "is": "a minimum", "energy_eV": -4.18, "lengths_Å": {"Si53–F83": 1.58}, "bonded_neighbours_Å": {"Si53": "F81 1.56, F83 1.58, F77 1.58, Ge46 2.38", "F83": "Si53 1.58"}, "loewdin_charges_e": {"Si53": 1.74, "F83": -0.45, "mean of all atoms": 0.04}, "moments_muB": {"cell": 1.0, "Ge45": 0.42}, "gap_eV": {"r²SCAN+rVV10": 0.34, "HSE06-D3(BJ)": 0.67}, "dipole_e_Å": -1.4, "other_bonds_since_the_reactants": "Ge45–Si53 parted"}]}, "structures": {"about": "Positions in Å of the reacting groups and the atoms that hold them, with the vacuum along +z. The minima and saddles are r²SCAN+rVV10's. The slab is periodic in its plane, so two bonded atoms may be printed a cell apart.", "the path's start": "Ge45 9.67 4.18 13.84; Ge46 12.41 6.96 13.97; Si53 11.12 5.43 15.25; F77 12.13 4.38 15.88; F81 10.28 6.12 16.38; F83 12.68 6.38 18.52", "the path's end": "Ge45 9.75 4.35 13.87; Ge46 12.37 6.89 13.97; Si53 12.25 5.69 16.03; F77 11.82 4.17 15.94; F81 11.44 6.38 17.16; F83 13.78 5.63 16.40"}, "notes_on_the_results": {"doubts": ["By the path's end, Ge45–Si53 parted too. The search didn't ask for that, and the energies include it.", "The single point of the path's end has a force of 0.28 eV/Å, where the run that made its structure had 0.02.", "The program warned of the electronic state or energy of the path's end (changed spin)."]}, "run_times": ["r²SCAN+rVV10 relaxation, with the learned potential PET-MAD choosing the steps, 12 runs (80 to 83 atoms): 41 to 2,728 s each on 16 vCPUs (AMD EPYC, Intel Xeon, Intel Xeon 6975P-C).", "r²SCAN+rVV10 single point, with a search for lower electronic states, 16 runs (80 to 83 atoms): 64 to 933 s each on 16 vCPUs (AMD EPYC, Intel Xeon).", "search for the lowest product with the learned potential PET-MAD and D3(BJ), 2 runs (82 to 83 atoms): 188 to 198 s each on 16 vCPUs (AMD EPYC, Intel Xeon).", "r²SCAN+rVV10 relaxation of a molecule in the DFT code, with the learned potential PET-MAD choosing the steps, 2 runs (1 to 2 atoms): 16 to 19 s each on 8 vCPUs (AMD EPYC).", "r²SCAN+rVV10 single point of a molecule in the DFT code, with a search for lower electronic states, 2 runs (1 to 2 atoms): 18 to 22 s each on 8 vCPUs (AMD EPYC).", "relaxations with the learned potential PET-MAD and D3(BJ) (82 atoms): 224 s on 8 vCPUs (AMD EPYC).", "search for the step's paths with the learned potential PET-MAD and D3(BJ), 2 runs (83 atoms): 374 to 481 s each on 16 vCPUs (AMD EPYC, Intel Xeon).", "starts for a second search with the learned potential PET-MAD and D3(BJ), 2 runs (83 atoms): 128 to 303 s each on 8 vCPUs (AMD EPYC, Intel Xeon).", "searches for saddles and their ends with a learned potential, and not DFT, 2 runs (83 atoms): 31 to 48 s each on one shared H100.", "r²SCAN+rVV10 search for saddles and their ends in the DFT code, with the learned potential PET-MAD choosing the steps, 2 runs (83 atoms): 4,008 to 6,951 s each on 16 vCPUs (AMD EPYC).", "rev-vdW-DF2 single point of a molecule in the DFT code, with a search for lower electronic states (1 atoms): 17 s on 8 vCPUs (AMD EPYC).", "RPBE single point of a molecule in the DFT code, with a search for lower electronic states (1 atoms): 8 s on 8 vCPUs (AMD EPYC).", "HSE06-D3(BJ) single point of a molecule in the DFT code, with a search for lower electronic states (1 atoms): 10 s on 8 vCPUs (AMD EPYC).", "rev-vdW-DF2 single point, with a search for lower electronic states, 4 runs (82 to 83 atoms): 87 to 245 s each on 16 vCPUs (AMD EPYC, Intel Xeon).", "RPBE single point, with a search for lower electronic states, 4 runs (82 to 83 atoms): 48 to 248 s each on 16 vCPUs (AMD EPYC).", "HSE06-D3(BJ) single point, with a search for lower electronic states, 4 runs (82 to 83 atoms): 1,531 to 2,462 s each on 16 vCPUs (AMD EPYC, Intel Xeon).", "r²SCAN+rVV10 force constants by finite differences in the DFT code, 6 runs (82 to 83 atoms): 950 to 3,671 s each on 16 vCPUs (AMD EPYC, Intel Xeon).", "r²SCAN+rVV10 force constants by finite differences in the DFT code (1 atoms): 24 s on 8 vCPUs (AMD EPYC).", "single points on a second search's paths with the learned potential PET-MAD and D3(BJ) (83 atoms): 45 s on 4 vCPUs (Intel Xeon).", "search for open lines to the bond with the learned potential PET-MAD and D3(BJ) (83 atoms): 528 s on 16 vCPUs (Intel Xeon).", "r²SCAN+rVV10 search for a direct attack in the DFT code, with the learned potential PET-MAD choosing the steps, 5 runs (83 atoms): 2,027 to 3,364 s each on 16 vCPUs (AMD EPYC, Intel Xeon).", "first guesses at the step's saddles with the learned potential PET-MAD and D3(BJ) (83 atoms): 168 s on 16 vCPUs (Intel Xeon).", "relaxations with a learned potential, and not DFT (83 atoms): 32 s on one shared H100.", "checks of the proposed structures with the learned potential PET-MAD and D3(BJ) (83 atoms): 13 s on 8 vCPUs (Intel Xeon).", "search for an intact product with the learned potential PET-MAD and D3(BJ) (83 atoms): 369 s on 16 vCPUs (AMD EPYC)."]}